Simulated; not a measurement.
{"formula": "Sr2LaWN4", "space_group": "Pmn2_1", "property": "orbital make-up of the electronic states", "method": {"name": "r²SCAN, with Löwdin's projections of the states", "program": "our DFT code", "known_error": "In our tests on 61 crystals, our DFT code and VASP agreed within 0.05 eV on a centre and 1 point on a share nine times in ten, but another choice of orbitals often changes a share by 10 to 60% of itself, and typically moves a centre by 0.1 eV, or by 0.3 for an early metal's d and 0.7 for a metal's p."}, "notes": ["Our DFT code projects the states on free atoms' orbitals, made orthogonal by Löwdin's method, and our own script averages over energy, so counts and shares are approximate.", "A shell's centre is the mean energy of the middle 80% of its filled states, over all its element's atoms, and its marks are the means around their 10% and 90% points. Its count includes its share of the bonds, so a formally empty shell has one too.", "What a shell has below the lowest energy that is counted, as in the 2s bands of N, O and F, is left out, so its count can be short.", "Energies are from the valence-band top, and states are counted down to −12 eV. A shell may have gaps between its marks, so its centre is a mean and needn't be a level. Weight in a distant band can pull a mark far out, and the centre too.", "The shares of the highest filled and the lowest empty state are means over any states that are degenerate with them. Those within 0.3 eV can differ, since a flatter band nearby can outweigh that state.", "The rest of the states lies in shells that aren't named, such as most elements' outer s, or in no orbital, as between the atoms. Most metals' empty p shells aren't projected on, so their neighbours' counts and shares take in part of that weight.", "The empty d shell of Sr is projected on for the shares, and not for the counts.", "The d shells of Sr and La are wide enough to take in part of the neighbours' states, so their weight in the filled states can be too high.", "The f shell of La is empty in the free atom, so its count is mixed in from other states, and its weight in the filled states depends much on the projection.", "r²SCAN puts the empty f levels of La too low, so their share of the lowest empty states can be too high.", "These states are calculated without spin–orbit coupling, which would split W 5d.", "The remaining notes are on the crystal's structure and ground state.", "r²SCAN can choose the wrong magnetic order, or give one to a crystal that really has none."], "structure": {"cell": {"a": 7.833, "b": 7.106, "c": 5.618}, "sites": [["Sr", "4b", 0.2479, 0.1566, 0], ["La", "2a", 0, 0.6506, 0.0065], ["W", "2a", 0, 0.3415, 0.5364], ["N", "2a", 0, 0.3465, 0.8663], ["N", "2a", 0, 0.6006, 0.4498], ["N", "4b", 0.2029, 0.2151, 0.4532]], "relaxed_in": "r²SCAN", "starting_structure": "a calculated one from the Alexandria database"}, "values": {"filled_shells": {"La 5d": {"electrons_per_atom": 1.6, "centre_eV": -3.84, "lower_mark_eV": -5.5, "upper_mark_eV": -0.8}, "La 4f": {"electrons_per_atom": 0.2, "centre_eV": -3.16, "lower_mark_eV": -5.3, "upper_mark_eV": -0.3}, "W 5d": {"electrons_per_atom": 3.5, "centre_eV": -5.29, "lower_mark_eV": -5.7, "upper_mark_eV": -4.7}, "N 2p": {"electrons_per_atom": 4.2, "centre_eV": -4.0, "lower_mark_eV": -5.5, "upper_mark_eV": -2.6}}, "shares_within_0.3_eV_of_the_valence_band_top_percent": {"Sr 4d": 36, "La 5d": 17, "N 2p": 9, "W 5d": 6, "La 4f": 4, "the rest": 28}, "shares_within_0.3_eV_of_the_conduction_band_bottom_percent": {"Sr 4d": 42, "La 5d": 27, "W 5d": 9, "N 2p": 8, "La 4f": 3, "the rest": 12}, "shares_of_the_highest_filled_state_percent": {"Sr 4d": 39, "La 5d": 17, "N 2p": 11, "La 4f": 6, "W 5d": 5, "the rest": 23}, "shares_of_the_lowest_empty_state_percent": {"Sr 4d": 46, "La 5d": 23, "N 2p": 9, "W 5d": 9, "La 4f": 1, "the rest": 12}}, "ground_state": {"method": "r²SCAN", "program": "our DFT code", "energy_above_hull_meV_per_atom": 100, "magnetic_order": "antiferromagnetic"}, "notes_on_the_results": {"notes": ["The remaining notes are on the crystal's structure and ground state.", "Each spin is spread over several atoms or lies between them. The spin density's absolute value adds up to 0.89 μB per formula unit, and the moments within atomic spheres, without their signs, to 0.12. The state that counts as parallel spins has a net moment of 1.00 μB per formula unit."]}, "run_times": {"this_property": ["Our DFT code, r²SCAN single point with density of states, 2 runs (32 atoms, 4×4×4 k-mesh, 288-point k-mesh for the density of states, spin-polarised): 11 min each on 16 vCPUs (Intel Xeon).", "Of these, the runs added for the analysis of the shells (methods run: r²SCAN) used 3.0 vCPU-hours.", "A calculation may also rest on runs that weren't added for it."]}}